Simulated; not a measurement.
{"formula": "Mg4Ag", "space_group": "I4/mmm", "property": "relaxed structure and formation energy", "method": {"name": "r²SCAN", "program": "dft", "known_error": "On alloys and other crystals with few anions or none in our tests, it missed measured formation enthalpies by 0.05 eV per atom and volumes by 1.5% on average. Its competing phases and elements may have used any of our builds. Put on one zero, their energies agreed within 0.13 meV per atom in nine of ten, but about one magnetic run in fifty ended in another state."}, "notes": ["The hull is built from a list of measured and predicted phases of these elements, in the same method. Most of those were relaxed by a learned potential and then loosely by DFT, which in a few left the potential's cell as it was.", "In our tests the cohesive energies of 22 transition metals missed by 0.4 eV per atom on average, and a compound carries its elements' errors in proportion.", "The states at the Fermi level are averaged over about 0.1 eV.", "A label such as Mg1 counts that element's sites, in the structure's order.", "The formation energy is relative to hcp Mg and fcc Ag."], "structure": {"cell": {"a": 3.367, "c": 18.191}, "sites": [["Mg", "4e", 0, 0, 0.196], ["Mg", "4e", 0, 0, 0.4136], ["Ag", "2a", 0, 0, 0]], "relaxed_in": "r²SCAN", "before_relaxation": {"source": "a calculated one from the Alexandria database", "space_group": "Immm", "cell": {"a": 3.329, "b": 3.712, "c": 16.926}, "sites": [["Mg", "4i", 0, 0, 0.1968], ["Mg", "4i", 0, 0, 0.4109], ["Ag", "2a", 0, 0, 0]]}}, "values": {"formation_energy_eV_per_atom": -0.076, "energy_above_hull_meV_per_atom": 34, "cohesive_energy_eV_per_atom": 2.02, "band_gap_eV": 0.0, "states_at_fermi_level_per_eV_per_atom": 0.31, "unenhanced_sommerfeld_coefficient_mJ_per_K2_per_mol_of_atoms": 0.73, "density_g_per_cm3": 3.3, "volume_Å3_per_atom": 20.62, "magnetic_order": "none", "dimensions_of_bonding": 3, "is_polar": false, "nearest_neighbours_Å": {"Mg–Ag": 2.85, "Mg–Mg": 3.09}, "neighbours": {"Mg1": "12 Mg (4 at 3.09, 4 at 3.11 and 4 at 3.37 Å)", "Mg2": "4 Ag at 2.85 Å and 9 Mg (4 at 3.11, 1 at 3.14 and 4 at 3.37 Å)", "Ag": "8 Mg at 2.85 Å [cube]"}, "shortest_distances_of_other_pairs_Å": {"Ag–Ag": 3.37}, "lowest_mixture_of_other_formulas": [{"formula": "Mg26Ag7", "space_group": "Fm-3", "share_of_atoms": 0.943, "formation_energy_eV_per_atom": -0.117, "structure_is_from": "the Materials Project"}, {"formula": "Mg", "share_of_atoms": 0.057}], "energy_above_that_mixture_meV_per_atom": 34}, "notes_on_the_results": {"notes": ["DFT reaches this structure both by itself and after a learned potential has taken the relaxation's first steps. No distortion of lower symmetry was looked for, except any that an order of spins or orbitals brings, so the crystal may be unstable against one.", "The crystal's relaxation began in space group Immm with 5 atoms in the primitive cell, and ended within 0.03 Å of the higher symmetry of space group I4/mmm.", "Another structure of this formula, one from Alexandria in space group I4/m, lies 2 meV per atom above the crystal, which counts as a tie, and has nearly the same volume.", "No moments survive from a start with parallel spins."]}, "run_times": {"relaxation_and_ground_state": ["The learned potential PET-MAD, first guess at the structure, which DFT may not use (5 atoms): 12 s on 4 vCPUs (AMD EPYC).", "r²SCAN single point, 4 runs (5 atoms): from 4 s (96 k-points, spin-polarised) to 13 s (324 k-points, spin-polarised, light settings) on 4 vCPUs, summing to 26 s.", "r²SCAN relaxation, 5 runs (5 atoms): from 4 s (144 k-points, 2 steps) to 20 s (432 k-points, 9 steps) on 4 vCPUs, summing to 59 s.", "r²SCAN relaxation (5 atoms, 880 k-points, 7 steps): 8 s on 16 vCPUs (AMD EPYC).", "r²SCAN single point with band energies (5 atoms, 480 k-points, bands at 370 k-points): 17 s on 4 vCPUs (Intel Xeon).", "Together these used 9.7 vCPU-minutes."]}}